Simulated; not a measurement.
{"formula": "Bi2ZrS5", "space_group": "Cmcm", "property": "orbital make-up of the electronic states", "method": {"name": "r²SCAN+rVV10, with Löwdin's projections of the states", "program": "our DFT code", "known_error": "In our tests on 61 crystals, our DFT code and VASP agreed within 0.05 eV on a centre and 1 point on a share nine times in ten, but another choice of orbitals often changes a share by 10 to 60% of itself, and typically moves a centre by 0.1 eV, or by 0.3 for an early metal's d and 0.7 for a metal's p."}, "notes": ["Our DFT code projects the states on free atoms' orbitals, made orthogonal by Löwdin's method, and our own script averages over energy, so counts and shares are approximate.", "A shell's centre is the mean energy of the middle 80% of its filled states, over all its element's atoms, and its marks are the means around their 10% and 90% points. Its count includes its share of the bonds, so a formally empty shell has one too.", "Energies are from the valence-band top, and states are counted down to −17 eV. A shell may have gaps between its marks, so its centre is a mean and needn't be a level. Weight in a distant band can pull a mark far out, and the centre too.", "The shares of the highest filled and the lowest empty state are means over any states that are degenerate with them. Those within 0.3 eV can differ, since a flatter band nearby can outweigh that state.", "The rest of the states lies in shells that aren't named, such as most elements' outer s, or in no orbital, as between the atoms. Most metals' empty p shells aren't projected on, so their neighbours' counts and shares take in part of that weight.", "These states are calculated without spin–orbit coupling, which would split Bi 6p.", "The remaining notes are on the crystal's structure and ground state.", "Without spin–orbit coupling, the gap in r²SCAN+rVV10 of a compound of Pb, Bi or Po can be far wider than the real one, as it is in PbTe and Bi₂Te₃.", "With spin–orbit coupling a gap in r²SCAN+rVV10 is usually too narrow, so it needn't be nearer the real one than the gap without."], "values": {"filled_shells": {"Bi 6s": {"electrons_per_atom": 1.9, "centre_eV": -10.1, "lower_mark_eV": -13.9, "upper_mark_eV": -2.6}, "Bi 6p": {"electrons_per_atom": 2.1, "centre_eV": null, "lower_mark_eV": null, "upper_mark_eV": -2.0}, "Zr 4d": {"electrons_per_atom": 2.6, "centre_eV": null, "lower_mark_eV": null, "upper_mark_eV": -1.3}, "S 3p": {"electrons_per_atom": 4.7, "centre_eV": -2.46, "lower_mark_eV": -4.8, "upper_mark_eV": -0.9}}, "shares_within_0.3_eV_of_the_valence_band_top_percent": {"S 3p": 79, "Bi 6s": 10, "Zr 4d": 5, "Bi 6p": 4, "the rest": 2}, "shares_within_0.3_eV_of_the_conduction_band_bottom_percent": {"Zr 4d": 75, "Bi 6p": 10, "S 3p": 9, "the rest": 5}, "shares_of_the_highest_filled_state_percent": {"S 3p": 74, "Bi 6s": 13, "Zr 4d": 7, "Bi 6p": 5, "the rest": 2}, "shares_of_the_lowest_empty_state_percent": {"Zr 4d": 82, "Bi 6p": 10, "S 3p": 3, "the rest": 5}}, "structure": {"cell": {"a": 5.304, "b": 13.257, "c": 12.836}, "sites": [["Bi", "8f", 0, 0.144, 0.0605], ["Zr", "4c", 0, 0.8027, 0.25], ["S", "4c", 0, 0.2697, 0.25], ["S", "8f", 0, 0.0532, 0.6235], ["S", "8f", 0, 0.3106, 0.5859]], "relaxed_in": "r²SCAN+rVV10", "starting_structure": "a calculated one from the Alexandria database"}, "ground_state": {"method": "r²SCAN+rVV10", "program": "our DFT code", "energy_above_hull_meV_per_atom": 120, "magnetic_order": "none"}, "notes_on_the_results": {"notes": ["Part of Bi 6p lies far down, among the s bands, which pull its lower mark down to −12.6 eV, and can pull its centre too, which comes out at −4.82 eV, so neither is given as a value.", "Part of Zr 4d lies far down, among the s bands, which pull its lower mark down to −10.0 eV, and can pull its centre too, which comes out at −3.31 eV, so neither is given as a value."]}, "run_times": {"this_property": ["Our DFT code, r²SCAN+rVV10 single point with density of states (16 atoms, 75 k-points, 605-point k-mesh for the density of states): 32 s on 16 vCPUs (AMD EPYC)."]}}